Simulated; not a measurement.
{"formula": "CsTlNbCl6", "space_group": "C2/c", "property": "a calculation that gave no result", "of": {"calculation": "magnetocrystalline anisotropy", "settings": {"functional": "r2SCAN", "self-consistent": false}}, "method": {"name": "magnetocrystalline anisotropy, for the crystal as relaxed in r²SCAN+rVV10", "program": "dft"}, "notes": ["The remaining notes are on the crystal's structure and ground state.", "Without a U, the gap in r²SCAN+rVV10 of a compound with moments on an open d shell can be several times too narrow.", "r²SCAN+rVV10 can choose the wrong magnetic order, or give one to a crystal that really has none."], "caution": "The crystal's structure or ground state is in some doubt; see the notes after the results.", "structure": {"cell": {"a": 8.329, "b": 10.824, "c": 13.104, "beta": 95.51}, "sites": [["Cs", "4a", 0, 0, 0], ["Tl", "4e", 0, 0.2647, 0.25], ["Nb", "4e", 0, 0.657, 0.25], ["Cl", "8f", 0.1561, 0.4955, 0.342], ["Cl", "8f", 0.1731, 0.3357, 0.6137], ["Cl", "8f", 0.1743, 0.1902, 0.8426]], "relaxed_in": "r²SCAN+rVV10", "starting_structure": "a calculated one from the Alexandria database"}, "ground_state": {"method": "r²SCAN+rVV10", "program": "dft", "energy_above_hull_meV_per_atom": 93, "magnetic_order": "ferromagnetic", "kind_of_order_is_decided_in_this_method": false}, "notes_on_the_results": {"notes": ["The anisotropy is not settled, since second variation couldn't be solved, and self-consistent runs alone aren't made for an order of so low a symmetry. The finest k-mesh has 30 points, with a smearing of 0.05 eV.", "The remaining notes are on the crystal's structure and ground state.", "The crystal's relaxation moved far from the starting structure.", "The crystal's relaxation began in space group P-31c with 18 atoms in the primitive cell, and didn't keep that symmetry.", "The magnetic order is undecided, since the lowest states are too close to rank with confidence.", "The gap depends on the order: in r²SCAN+rVV10 and on the same k-points, another state, with opposed spins and no net moment, has a gap that is 0.05 eV wider."]}, "run_times": {"this_calculation": ["r²SCAN single point with force-theorem magnetic anisotropy, stopped by an error (18 atoms, 30 k-points, spin-polarised): 87 s on 16 vCPUs (Intel Xeon).", "r²SCAN single point (18 atoms, 30 k-points, spin-polarised): 38 s on 16 vCPUs (Intel Xeon).", "pymatgen, Ewald sums of magnetic dipoles: 1 s on 4 vCPUs (Intel Xeon).", "Together these used 33 vCPU-minutes."]}}